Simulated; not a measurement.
{"formula": "Li2VOF4", "space_group": "Cc", "property": "refractive index and optical absorption", "method": {"name": "r²SCAN+U by independent particles, moved to HSE06's gap, without excitons, local fields, phonons or spin–orbit coupling", "program": "dft", "known_error": "We have no test on magnets, and in our tests on 54 other crystals with direct gaps over 1.2 eV, it missed the refractive index measured below the gap by 3% on average."}, "notes": ["In a magnet one shift for all transitions is crude, and those within an ion's own shell, which colour many such crystals, are missing.", "The onsets share the error of HSE06's gap. In our tests on seven magnetic oxides of Ti or V, HSE06's gap was 0.9 to 2.2 eV wider than the measured one.", "Coordinates of k are in the reciprocal axes of the conventional cell.", "The remaining notes are on the crystal's structure and ground state.", "In our tests on five chlorides and bromides, the gap in r²SCAN with a U was up to 1.5 eV too narrow. We have tested no fluoride, whose gap may be several eV too narrow.", "r²SCAN+U can choose the wrong magnetic order, or give one to a crystal that really has none.", "A U can give moments to a compound with one d electron that really has none, as it does the metal SrVO₃, and VO₂, whose ions really pair."], "caution": "Some of these results are doubtful; see the notes after them.", "structure": {"cell": {"a": 10.009, "b": 5.011, "c": 7.041, "beta": 111.79}, "sites": [["Li", "4a", 0, -0.0053, 0], ["Li", "4a", 0.2246, 0.4817, 0.0322], ["V", "4a", 0.3662, 0.0226, 0.7324], ["O", "4a", 0.3674, 0.1579, 0.5201], ["F", "4a", 0.0472, 0.3474, 0.415], ["F", "4a", 0.1834, 0.1488, 0.1266], ["F", "4a", 0.2819, 0.3241, 0.814], ["F", "4a", 0.4483, 0.3198, 0.2218]], "relaxed_in": "r²SCAN+U (U = 1 eV on V)", "starting_structure": "a calculated one from the Materials Project"}, "values": {"refractive_index_at_long_wavelengths": 1.63, "electronic_permittivity": 2.67, "refractive_index_at_589_nm": 1.66, "refractive_index_at_589_nm_by_polarisation": {"perpendicular to the bc plane": 1.55, "along b": 1.6, "along c": 1.8}, "birefringence_at_long_wavelengths": 0.236, "birefringence_at_589_nm": 0.258, "abbe_number": 40, "onset_of_direct_absorption_at_1_per_μm_eV": 4.02, "onset_above_band_gap_eV": 0.3, "onset_of_direct_absorption_at_10_per_μm_eV": 6.35, "direct_absorption_at_589_nm_per_μm": 0, "efficiency_of_an_ideal_solar_cell_0.5_μm_thick_by_direct_absorption_percent": 0.2}, "ground_state": {"method": "r²SCAN+U", "program": "dft", "energy_above_hull_meV_per_atom": 7, "magnetic_order": "ferromagnetic", "kind_of_order_is_decided_in_this_method": false}, "notes_on_the_results": {"notes": ["Every transition is moved up by 1.79 eV, which makes the least direct gap 3.72 eV, as in HSE06. That is also its band gap.", "The transition across r²SCAN+U's least direct gap, at the zone-boundary point k = (1, 0, 0), is forbidden or nearly so: its Kane energy 2|p|²/m is under 0.01 eV. The first transition at that point whose mean Kane energy is 1 eV or more lies 2.79 eV higher.", "Direct absorption that is under 1 per μm, but can still matter in a thick piece, begins at the least direct gap of 3.72 eV.", "Some polarisation reaches 1 per μm at 3.81 eV, but from 4.19 to 6.04 eV none does, and only at 6.21 eV do they all. The first polarisation lies along b and the last nearly perpendicular to the bc plane, 90° apart. In between, the strongest absorption falls back to 0.00 per μm, at 4.82 eV.", "Up to 11 eV, the mean ε₂, smoothed by 0.1 eV, has peaks of 4.6 at 6.5 eV, 4.3 at 7.4 eV and 2.9 at 10.2 eV.", "A weaker band lies below the main absorption, and the onset at 1 per μm may be either's.", "The remaining notes are on the crystal's structure and ground state.", "The magnetic order is undecided, since the lowest states are too close to rank with confidence."]}, "run_times": {"this_property": ["HSE06 single point with band energies (16 atoms, 48 k-points, bands at 3 k-points, spin-polarised): 56 s on 16 vCPUs (Intel Xeon).", "r²SCAN+U single point with independent-particle optics (16 atoms, 240 k-points, 104 bands, k·p interpolation between the k-points, spin-polarised): 72 s on 16 vCPUs (Intel Xeon).", "r²SCAN+U single point with independent-particle optics (16 atoms, 240 k-points, 1 k-point for the optics, 32 empty bands, spin-polarised): 64 s on 16 vCPUs (Intel Xeon).", "Together these used 51 vCPU-minutes."]}}